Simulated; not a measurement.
{"formula": "SrAuBi2", "space_group": "Cmcm", "property": "core-level shift in X-ray photoemission", "of": {"line": "Sr 3d", "reference": "strontium, in space group 225"}, "method": {"name": "r²SCAN without spin–orbit coupling, with a core electron lifted to the Fermi level on one atom in a supercell of 48 atoms, and the valence electrons relaxed (ΔSCF). Our own script subtracts the reference crystal's result", "program": "VASP 6.6.1", "known_error": "In our tests on 43 lines of metals it missed the measured shifts by 0.3 eV on average, and Pd's and Pt's in intermetallics were about 0.6 too high."}, "notes": ["The sites of Sr are numbered as the structure lists them, and a value without a site is the mean over its atoms.", "A positive shift is a higher binding energy than the reference's. The initial-state part is from the level's depth in the ground state, and the screening part is positive where the hole is screened less well than in the reference. Satellites, vibrations and surfaces are left out.", "The level's depth is from the crystal's own cell, and the screening part from two runs of the supercell with the same settings, with the hole and without. There the hole's atom is a species of its own, and the others may have softer PAW files.", "The reference was calculated at its measured structure."], "values": {"binding_energy_from_the_fermi_level_eV": 134.1, "binding_energy_shift_eV": -0.1, "initial_state_part_eV": -0.4, "screening_part_eV": 0.3, "binding_energy_from_the_fermi_level_by_site_eV": {"Sr1": 134.47, "Sr2": 133.73}, "binding_energy_shift_by_site_eV": {"Sr1": 0.27, "Sr2": -0.47}, "initial_state_part_by_site_eV": {"Sr1": -0.06, "Sr2": -0.74}, "screening_part_by_site_eV": {"Sr1": 0.34, "Sr2": 0.27}, "counted_from": "the Fermi level", "reference_counted_from": "the Fermi level"}, "structure": {"cell": {"a": 4.674, "b": 18.858, "c": 10.957}, "sites": [["Sr", "4a", 0, 0, 0], ["Sr", "4c", 0, 0.1851, 0.25], ["Au", "8f", 0, 0.3606, 0.5435], ["Bi", "4c", 0, 0.384, 0.25], ["Bi", "4c", 0, 0.5483, 0.25], ["Bi", "8f", 0, 0.1984, 0.5813]], "relaxed_in": "r²SCAN+rVV10", "starting_structure": "a calculated one from the Alexandria database"}, "ground_state": {"method": "r²SCAN+rVV10", "program": "our DFT code", "energy_above_hull_meV_per_atom": 92, "magnetic_order": "none"}, "run_times": {"this_property": ["VASP, r²SCAN ground state with its core levels, 2 runs: 19 s (1 atom, 16×16×16 k-mesh) and 13 min (16 atoms, 270 k-points) on 16 vCPUs (AMD EPYC).", "VASP, r²SCAN ΔSCF core-level binding energy from a ground state and a core-hole run, 3 runs: from 11 min (48 atoms, 3×3×3 k-mesh) to 13 min (27 atoms, 16 k-points) on 16 vCPUs, summing to 35 min.", "Together these used 13 vCPU-hours.", "Its runs, timed or not, include those on its reference."]}}